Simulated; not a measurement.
{"formula": "Tm2O3", "space_group": "Ia-3", "property": "relaxed structure and formation energy", "method": {"name": "r²SCAN", "program": "our DFT code", "known_error": "On compounds of trivalent lanthanides with 4f in the core in our tests, it missed measured volumes by 1.5% and five formation enthalpies by 0.1 eV per atom on average. Its competing phases and elements may have used one too. Put on one zero, their energies agreed within 0.13 meV per atom in nine of ten, but about one magnetic run in fifty ended in another state."}, "notes": ["A learned potential took the relaxation's first steps, and DFT finished it. No distortion of lower symmetry was looked for, except any that an order of spins or orbitals brings, so the crystal may be unstable against one.", "The hull is built from a list of measured and predicted phases of these elements, in the same method. Most of those were relaxed by a learned potential and then loosely by DFT, which in a few left the potential's cell as it was.", "A label such as Tm1 counts that element's sites, in the structure's order.", "Tm is calculated as trivalent, with its 4f electrons held in the core, so their moment and levels are left out. Its PAW file is pslibrary's, regenerated with an added f projector that was set by agreement with VASP.", "Holding 4f in the core leaves false steps in formation energy from one lanthanide to the next. In our tests against measurement, and relative to La₂O₃, the sesquioxides in plain r²SCAN are bound too weakly by 0.4 eV for each Pr, 0.25 for Nd and 0.1 for Sm, and too strongly by up to 0.1 for Tb to Er and 0.2 for Tm. Gd's and Lu's, with 4f in the valence, are 0.15 and 0.2 too weak on that scale. The steps are smaller in alloys. The energy above the hull mostly cancels these steps. A frozen 4f shell overstates the lanthanides' contraction. In our r²SCAN tests against measured cells, insulators' volumes were typically 2% too large with Pr or Nd and 1 to 2% too small with Dy to Tm, against 0.5% too large with Y, La or Lu. Tm's empty 4f level may really lie below the conduction band, and narrow the gap.", "The gap in r²SCAN is usually too narrow, unless a real 4f level lies inside it."], "values": {"formation_energy_eV_per_atom": -4.013, "energy_above_hull_meV_per_atom": 0, "band_gap_eV": 4.63, "gap_is_direct": false, "least_direct_gap_eV": 4.65, "density_g_per_cm3": 9.15, "volume_Å3_per_atom": 14.0, "magnetic_order_without_4f_moments": "none", "dimensions_of_bonding": 3, "is_polar": false, "nearest_neighbours_Å": {"Tm–O": 2.2}, "neighbours": {"Tm1": "6 O at 2.24 Å [TmO₆ octahedron, angles 80 to 100°]", "Tm2": "6 O (2 at 2.20, 2 at 2.22 and 2 at 2.29 Å)", "O": "4 Tm at 2.20 to 2.29 Å"}, "shortest_distances_of_other_pairs_Å": {"Tm–Tm": 3.44}, "lowest_mixture_of_other_formulas": [{"formula": "Tm7O12", "space_group": "R-3", "share_of_atoms": 0.95, "formation_energy_eV_per_atom": -3.553, "structure_is_by_analogy": true}, {"formula": "Tm", "space_group": "P6_3/mmc", "share_of_atoms": 0.05, "formation_energy_eV_per_atom": -0.025, "lies_below_the_elements_reference": true, "has_5d_moments_that_the_reference_lacks": true, "structure_is_from": "the Materials Project"}], "energy_above_that_mixture_meV_per_atom": -637}, "measured": ["Measured at an unlisted temperature: a = 10.491 Å (Blanusa et al., Journal of Magnetism and Magnetic Materials 213, 75, 2000; COD 1520870). The relaxed volume is 3.0% smaller. In the measured cell, the relaxed fractional coordinates put every atom within 0.04 Å of its measured place.", "The measured enthalpy of formation is −3.916 eV per atom, at 298 K, taken here to be of the form with space group Ia-3 (quoted by Pan and Zhu, arXiv:2405.03515, 2024).", "The measured band gap is 5.4 eV, at an unstated temperature, by optical measurements, taken here to be of the form with space group Ia-3 (quoted by Gillen et al., arXiv:1208.0503, 2012). The calculation holds the 4f electrons of Tm in the core, and so leaves out their levels, which may set a measured gap.", "The measured bulk modulus is 149 GPa, from the equation of state (quoted by Ibáñez et al., Inorganic Chemistry, 2020).", "The measured isotropic shear modulus is 69.4 GPa, on a polycrystal (quoted on the web site ucl.ac.uk).", "The measured isotropic Young's modulus is 185 GPa, extrapolated to zero porosity, at 0 °C, from a fit to published data, on polycrystals (assessed by Munro, Journal of Research of the National Institute of Standards and Technology, 2004).", "The measured hardness is 7.8 GPa, a Vickers hardness, by indentation, on a sintered ceramic (Zhu et al., Ceramics International, 2021).", "The measured heat capacity is 23.34 J/(K·mol of atoms), at 298 K (quoted by the CRC Handbook of Chemistry and Physics, 2000).", "The measured standard entropy is 27.95 J/(K·mol of atoms), at 298 K, from low-temperature heat capacities (quoted by Zhang, thesis, 2016).", "The measured highest Raman-active phonon that isn't an LO mode is 604 cm⁻¹, by Raman scattering (quoted by Abrashev et al., Journal of Applied Physics, 2014).", "A measured enthalpy of formation is usually for about 298 K, and from the elements in their standard states. It includes zero-point motion and the heat that the compound and its elements take up from 0 K, which a calculated formation energy leaves out.", "A measured gap includes the effects of vibrations and of spin–orbit coupling, which usually narrow it, and an optical one is lower again by the exciton's binding. Where the gap is indirect, a value that isn't said to be direct or indirect may be the lowest direct gap.", "Measured: band gap 5.4 eV (optical edge).", "Measured: band gap 5.4 eV.", "Measured: density 8.77 g/cm³ (cubic).", "Measured: formation enthalpy -451.8 kcal/mol, or -3.918 eV/atom (298 K, combustion calorimetry).", "Measured: formation enthalpy -1889 kJ/mol (C-type (bcc), 298.15 K).", "Measured: formation enthalpy -1888.7 kJ/mol (cubic, 298 K).", "Measured: volume 14.43 Å³/atom (diffraction)."], "structure": {"cell": {"a": 10.385}, "sites": [["Tm", "8a", 0, 0, 0], ["Tm", "24d", 0.2833, 0, 0.25], ["O", "48e", 0.0979, 0.1412, 0.6299]], "relaxed_in": "r²SCAN", "before_relaxation": {"source": "a measured one from the Crystallography Open Database", "space_group": "Ia-3", "cell": {"a": 10.491}, "sites": [["Tm", "8a", 0, 0, 0], ["Tm", "24d", 0.2839, 0, 0.25], ["O", "48e", 0.096, 0.139, 0.629]]}}, "notes_on_the_results": {"notes": ["Through its 6 O, each Tm shares edges with 6 Tm, and corners with 6 Tm (Tm–O–Tm 124 to 126°).", "The formation energy is relative to hcp Tm (taken without spin, though weak 5d moments would lower that metal by about 25 meV per atom in r²SCAN with 4f frozen) and O₂ molecules.", "Learned potentials relaxed some other structures of this formula and put them higher, and DFT didn't calculate them, so one may still be lower. The nearest are in space groups C2/m and P-3m1, and are estimated to lie about 35 and 65 meV per atom higher.", "The relaxed crystal is itself among the listed phases, one from the Materials Project, and the Materials Project or the COD lists a sample in its space group.", "No moments survive from a start with parallel spins.", "The band gap is indirect, from a point near k = (0.4, 0, 0) to Γ. At their nearest, the two edges' k-points lie 0.24 Å⁻¹ apart. The least direct gap lies at Γ. Here k is in the reciprocal axes of the conventional cell."]}, "run_times": {"relaxation_and_ground_state": ["The learned potential PET-OMat, first guess at the structure, which DFT may not use (40 atoms): 8 s on 4 vCPUs (AMD EPYC).", "Our DFT code, r²SCAN single point (40 atoms, 3×3×3 k-mesh, spin-polarised): 31 s on 4 vCPUs (AMD EPYC).", "Our DFT code, r²SCAN single point (40 atoms, 5×5×5 k-mesh): 14 s on 16 vCPUs (AMD EPYC).", "Our DFT code, r²SCAN relaxation (40 atoms, 3×3×3 k-mesh, 9 steps): 12 s on 16 vCPUs (AMD EPYC).", "Our DFT code, r²SCAN single point with band energies, 2 runs (40 atoms, 3×3×3 k-mesh): 10 s (bands at 12 k-points) and 16 s (bands at 25 k-points) on 16 vCPUs (AMD EPYC).", "Together these used 16 vCPU-minutes."]}}